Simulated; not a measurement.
{"molecule": "Ni(O)H", "what": "How hydridooxonickel ionises, takes up an electron and breaks into ions, in the gas", "formula": "HNiO", "about": "Each species is calculated as one molecule in vacuum, in its lowest form found. Molecules are chosen to fill series, and some have never been made.", "series": ["The ions of M(O)H, in the gas", "The ions of Ni(O)X, in the gas", "Ions by the loss of O from M(O)H, in the gas", "Ions by the loss of O from Ni(O)X, in the gas", "Ions by the loss of H from M(O)H, in the gas", "Ions by the loss of X from Ni(O)X, in the gas"], "method": {"program": "PySCF 2.15.1, with density fitting. Our own code converges most of its orbitals, by direct minimisation, moves the atoms, and does some of its sums in a faster order.", "structures": "Relaxed in ωB97X-D3(BJ) and def2-TZVP (def2-SVP on C and H past 12 atoms), with core potentials beyond Kr, and with diffuse s and p functions for an anion. Differences of its forces gave the harmonic vibrations. Hirshfeld's charges and spins rest on spherical, spin-restricted Hartree–Fock atoms in their ground configurations, with fractional fillings.", "search": "A neutral's shapes, conformers and spins were searched with the learned potential OrbMol-v2, and then with DFT. Each ion was relaxed in its likely spins, first in def2-SVP, from the neutral's structure, from forms that the potential proposed and, with up to 8 atoms, from stretched and bent ones. It's the lowest form that any start reached, even if its bonds changed. Other isomers weren't searched for, and may lie lower.", "energies": "Differences of single points on those structures, with all electrons and scalar relativity (X2C), in x2c-TZVPPall with diffuse s, p and d functions (on H, x2c-TZVPall with a diffuse s). Each electronic state is the lowest found in ωB97X-D3(BJ), and the other methods start from it. Open shells are unrestricted, and so is a singlet where that was found to lower it. The main method is ωB97M-V, whose VV10 term is added after convergence, and B2GP-PLYP is a double hybrid. Each species has the spin that is lowest in ωB97M-V, unless all three other functionals put another lower. PBE0, and r²SCAN more so, tend to spread a hole or an extra electron too widely, which makes such ions too stable. An anion counts only if it holds its electron, in ωB97M-V and at its own structure, since the energy of one that doesn't depends on the basis.", "CCSD(T)": "On BHandHLYP's determinant of the same state, in x2c-QZVPPall with diffuse s to f functions (on H, x2c-TZVPPall with diffuse s and p). The empty orbitals are cut to the natural ones with fillings over about 10⁻⁴, and MP2 adds the rest. The valence is correlated, with the outer core of groups 1 to 12 and the filled d shell of groups 13 and 14. It isn't extrapolated to a complete basis.", "shared_terms": "Every method's value includes the same spin–orbit shift, from two-component X2C with Boettger's screening, in a split-valence basis, with 30% exact and 70% non-collinear Slater exchange, whose spin part is scaled where a transition metal's spin would otherwise change. In tests that scaling itself lowered a state by up to 0.14 eV (2% of an ionisation energy), and which states had it isn't recorded. The shift can also miss much of a degenerate level's lowering, which matters most in small radicals of heavy metals. Adiabatic values and thresholds are for 0 K, with the same unscaled zero-point energies. Vertical ones have none. An affinity is positive where the anion lies below the neutral."}, "checks_against_measurements": ["On 24 measured vertical ionisation energies of transition metals' compounds (d⁰ and d¹⁰ halides and oxides, metallocenes and two carbonyls), ωB97M-V is off by a mean of 0.22 eV (2.3%), which passes the limit of 5% that was set beforehand, as do its trends. It had no case like this one, so this counts as unchecked.", "On 23 measured adiabatic ionisation energies of transition metals' compounds (small oxides, carbonyls, Cp compounds and three monofluorides), ωB97M-V is off by a mean of 0.22 eV (2.9%), which passes the limit of 5% that was set beforehand, as do its trends. It had no case like this one, so this counts as unchecked.", "On 36 measured adiabatic electron affinities of transition metals' compounds (mostly oxides and carbonyls, with only two halides), ωB97M-V is off by a mean of 0.20 eV (9.8%), which passes the limit of 12% that was set beforehand, as do its trends. It had no case like this one, so this counts as unchecked.", "On 14 measured vertical detachment energies (two thirds of them of metal halides' closed-shell anions), ωB97M-V is off by a mean of 0.13 eV (2.7%), but that is too few to judge. It gave no value for 1 more. Its mean signed error is -2.0%, and its largest is 0.22 eV. Its differences between related molecules are 17% off, and 5 of the 5 that are clearly not zero have the right sign. The other methods' mean errors are PBE0-D3(BJ) 11.1% on 14, r²SCAN-D4 15.0% on 14, B2GP-PLYP-D3(BJ) 5.4% on 14, CCSD(T) 1.2% on 14.", "On 16 measured thresholds of dissociative ionisation (of halomethanes, three hydrides and three carbonyls), ωB97M-V is off by a mean of 0.25 eV (2.1%), which passes the limit of 3% that was set beforehand, as do its trends. It had no case like this one, so this counts as unchecked.", "Vertical affinities and the other thresholds have no check of their own."], "check_of_the_search": "120 of these molecules, of up to 25 atoms, were drawn at random and calculated again from other starts, with twice the search. Of 63 main-group ones, 59 kept their ionisation energies and adiabatic affinity within 0.05 eV (about 0.5% of an ionisation energy), and in 1 a value changed by over 0.2 eV or only one search found the ion. Of 57 with a transition metal, 54 kept their ionisation energies and adiabatic affinity within 0.05 eV (about 0.5% of an ionisation energy), and in none a value changed by over 0.2 eV or only one search found the ion.", "check_in_a_second_code": "Psi4 1.11 repeated ωB97M-V's single points for 56 small molecules drawn at random, from its own first guess and with no search for the electronic state. Of 99 adiabatic ionisation energies and affinities, 88 agree within 0.02 eV (about 0.2% of an ionisation energy, or 1% of an affinity), and 9 differ by over 0.1 eV. In 8 of those Psi4's total energies are the higher, as they would be if it stopped in a higher state. The median difference is 0.3 meV. ", "doubts": ["Some of these results are doubtful; see the notes after them."], "ionisation": {"vertical_ionisation_energy": {"eV": {"ωB97M-V": 10.86, "PBE0-D3(BJ)": 10.73, "r²SCAN-D4": 10.66, "B2GP-PLYP-D3(BJ)": 10.99, "CCSD(T)": 10.97}, "agreement": "They agree on its sign, and span 0.33 eV (3% of ωB97M-V's).", "of_which_eV": {"spin–orbit": 0.0}}, "adiabatic_ionisation_energy": {"the_ion_is": "rearranged", "eV": {"ωB97M-V": 6.34, "PBE0-D3(BJ)": 6.44, "r²SCAN-D4": 6.8, "B2GP-PLYP-D3(BJ)": 6.31, "CCSD(T)": 6.43}, "agreement": "They agree on its sign, and span 0.49 eV (8% of ωB97M-V's).", "of_which_eV": {"zero-point": 0.15, "spin–orbit": -0.01}}, "the_ion's_relaxation_from_the_neutral's_structure_in_ωB97M-V_eV": -4.66, "the_orbital_that_is_emptied_in_ωB97M-V": {"percent_on": {"Ni 3d": 91, "Ni 4s": 4, "O 2p": 4}, "rms_radius_Å": 0.8, "without_that_electron_it_is_a": "quintet"}, "notes": ["Ni(O)H⁺ has 1 stretched or broken Ni–H bond (2.42 Å) and 1 new O–H contact at a bonding distance (0.97 Å).", "A spectrum is unlikely to show the adiabatic value, since that form is so unlike the neutral, and a barrier may lie between them."]}, "attachment": {"vertical_electron_affinity": {"eV": {"ωB97M-V": 2.56, "PBE0-D3(BJ)": 2.48, "r²SCAN-D4": 2.65, "B2GP-PLYP-D3(BJ)": 2.69, "CCSD(T)": 2.85}, "agreement": "They agree on its sign, and span 0.37 eV (14% of ωB97M-V's).", "of_which_eV": {"spin–orbit": 0.0}}, "adiabatic_electron_affinity": {"eV": {"ωB97M-V": 2.67, "PBE0-D3(BJ)": 2.59, "r²SCAN-D4": 2.7, "B2GP-PLYP-D3(BJ)": 2.87, "CCSD(T)": 2.95}, "agreement": "They agree on its sign, and span 0.36 eV (13% of ωB97M-V's).", "of_which_eV": {"zero-point": -0.02, "spin–orbit": 0.0}}, "anion's_vertical_detachment_energy": {"eV": {"ωB97M-V": 2.77, "PBE0-D3(BJ)": 2.68, "r²SCAN-D4": 2.79, "B2GP-PLYP-D3(BJ)": 2.99, "CCSD(T)": 2.99}, "agreement": "They agree on its sign, and span 0.31 eV (11% of ωB97M-V's).", "of_which_eV": {"spin–orbit": 0.0}}, "the_ion's_relaxation_from_the_neutral's_structure_in_ωB97M-V_eV": -0.13, "the_extra_electron's_orbital_in_the_relaxed_anion_in_ωB97M-V": {"percent_on": {"Ni 3d": 73, "Ni 4s": 19, "O 2p": 7}, "rms_radius_Å": 1.0, "without_that_electron_it_is_a": "quartet"}}, "breaking": {"a_threshold_is": "The least energy that an electron has to bring, for two parts at rest in their lowest forms. An ion can appear later than that, since no barrier or rate of breaking is calculated, and attachment happens only at the molecule's resonances, which aren't calculated either. A negative threshold means that the step gives out energy. To break a bond into neutrals or an ion pair, an electron usually has to excite the molecule first, which can take several eV more than the energy given. Only the breaks that are listed were calculated, and another, such as one within a ligand or the loss of H2 or HX, may need less.", "breaks": [{"parts": [{"species": "NiH", "name": "nickel monohydride", "spins": {"NiH": "doublet", "NiH⁺": "triplet", "NiH⁻": "triplet"}, "in_ωB97M-V_eV": {"adiabatic ionisation energy": 8.58, "adiabatic electron affinity": 0.34}}, {"species": "O", "name": "oxygen atom", "spins": {"O": "triplet", "O⁺": "quartet", "O⁻": "doublet"}, "in_ωB97M-V_eV": {"adiabatic ionisation energy": 13.79, "adiabatic electron affinity": 1.47}}], "thresholds": [{"bond dissociation energy at 0 K": "Ni(O)H → NiH + O", "eV": {"ωB97M-V": 2.85, "PBE0-D3(BJ)": 3.0, "r²SCAN-D4": 3.54, "B2GP-PLYP-D3(BJ)": 3.12, "CCSD(T)": 2.99}, "agreement": "They agree on its sign, and span 0.69 eV (24% of ωB97M-V's).", "of_which_eV": {"zero-point": -0.06, "spin–orbit": -0.01}}, {"dissociative ionisation": "e⁻ + Ni(O)H → NiH⁺ + O + 2 e⁻", "eV": {"ωB97M-V": 11.43, "PBE0-D3(BJ)": 11.49, "r²SCAN-D4": 12.07, "B2GP-PLYP-D3(BJ)": 11.26, "CCSD(T)": 11.58}, "agreement": "They agree on its sign, and span 0.81 eV (7% of ωB97M-V's).", "of_which_eV": {"zero-point": -0.05, "spin–orbit": -0.01}, "dissociation_energy_of_Ni(O)H⁺_into_these_in_ωB97M-V_eV": 5.09}, {"dissociative ionisation": "e⁻ + Ni(O)H → NiH + O⁺ + 2 e⁻", "eV": {"ωB97M-V": 16.64, "PBE0-D3(BJ)": 16.82, "r²SCAN-D4": 17.22, "B2GP-PLYP-D3(BJ)": 16.77, "CCSD(T)": 16.49}, "agreement": "They agree on its sign, and span 0.73 eV (4% of ωB97M-V's).", "of_which_eV": {"zero-point": -0.06, "spin–orbit": -0.01}, "dissociation_energy_of_Ni(O)H⁺_into_these_in_ωB97M-V_eV": 10.3}, {"dissociative attachment": "e⁻ + Ni(O)H → NiH⁻ + O", "eV": {"ωB97M-V": 2.51, "PBE0-D3(BJ)": 2.53, "r²SCAN-D4": 2.93, "B2GP-PLYP-D3(BJ)": 2.74, "CCSD(T)": 2.56}, "agreement": "They agree on its sign, and span 0.42 eV (17% of ωB97M-V's).", "of_which_eV": {"zero-point": -0.08, "spin–orbit": -0.02}, "dissociation_energy_of_Ni(O)H⁻_into_these_in_ωB97M-V_eV": 5.18}, {"dissociative attachment": "e⁻ + Ni(O)H → NiH + O⁻", "eV": {"ωB97M-V": 1.38, "PBE0-D3(BJ)": 1.63, "r²SCAN-D4": 2.05, "B2GP-PLYP-D3(BJ)": 1.75, "CCSD(T)": 1.6}, "agreement": "They agree on its sign, and span 0.67 eV (49% of ωB97M-V's).", "of_which_eV": {"zero-point": -0.06, "spin–orbit": -0.01}, "dissociation_energy_of_Ni(O)H⁻_into_these_in_ωB97M-V_eV": 4.06}, {"ion pair": "e⁻ + Ni(O)H → NiH⁺ + O⁻ + e⁻", "eV": {"ωB97M-V": 9.96, "PBE0-D3(BJ)": 10.12, "r²SCAN-D4": 10.58, "B2GP-PLYP-D3(BJ)": 9.89, "CCSD(T)": 10.18}, "agreement": "They agree on its sign, and span 0.69 eV (7% of ωB97M-V's).", "of_which_eV": {"zero-point": -0.05, "spin–orbit": -0.01}}]}, {"parts": [{"species": "NiO", "name": "nickel monoxide", "spins": {"NiO": "triplet", "NiO⁺": "quartet", "NiO⁻": "quartet"}, "in_ωB97M-V_eV": {"adiabatic ionisation energy": 9.08, "adiabatic electron affinity": 1.38}}, {"species": "H", "name": "hydrogen atom", "spins": {"H": "doublet", "H⁺": "singlet", "H⁻": "singlet"}, "in_ωB97M-V_eV": {"adiabatic ionisation energy": 13.45, "adiabatic electron affinity": 0.76}}], "thresholds": [{"bond dissociation energy at 0 K": "Ni(O)H → NiO + H", "eV": {"ωB97M-V": 2.17, "PBE0-D3(BJ)": 2.1, "r²SCAN-D4": 2.05, "B2GP-PLYP-D3(BJ)": 2.39, "CCSD(T)": 1.8}, "agreement": "They agree on its sign, and span 0.59 eV (27% of ωB97M-V's).", "of_which_eV": {"zero-point": -0.12, "spin–orbit": 0.0}}, {"dissociative ionisation": "e⁻ + Ni(O)H → NiO⁺ + H + 2 e⁻", "eV": {"ωB97M-V": 11.25, "PBE0-D3(BJ)": 11.18, "r²SCAN-D4": 11.33, "B2GP-PLYP-D3(BJ)": 10.76, "CCSD(T)": 10.99}, "agreement": "They agree on its sign, and span 0.57 eV (5% of ωB97M-V's).", "of_which_eV": {"zero-point": -0.13, "spin–orbit": 0.0}, "dissociation_energy_of_Ni(O)H⁺_into_these_in_ωB97M-V_eV": 4.91}, {"dissociative ionisation": "e⁻ + Ni(O)H → NiO + H⁺ + 2 e⁻", "eV": {"ωB97M-V": 15.62, "PBE0-D3(BJ)": 15.73, "r²SCAN-D4": 15.65, "B2GP-PLYP-D3(BJ)": 15.97, "CCSD(T)": 15.4}, "agreement": "They agree on its sign, and span 0.57 eV (4% of ωB97M-V's).", "of_which_eV": {"zero-point": -0.12, "spin–orbit": 0.0}, "dissociation_energy_of_Ni(O)H⁺_into_these_in_ωB97M-V_eV": 9.28}, {"dissociative attachment": "e⁻ + Ni(O)H → NiO⁻ + H", "eV": {"ωB97M-V": 0.79, "PBE0-D3(BJ)": 0.63, "r²SCAN-D4": 0.57, "B2GP-PLYP-D3(BJ)": 0.42, "CCSD(T)": 0.37}, "agreement": "They agree on its sign, and span 0.42 eV (53% of ωB97M-V's).", "of_which_eV": {"zero-point": -0.12, "spin–orbit": 0.0}, "dissociation_energy_of_Ni(O)H⁻_into_these_in_ωB97M-V_eV": 3.47}, {"dissociative attachment": "e⁻ + Ni(O)H → NiO + H⁻", "eV": {"ωB97M-V": 1.41, "PBE0-D3(BJ)": 1.51, "r²SCAN-D4": 1.37, "B2GP-PLYP-D3(BJ)": 1.88, "CCSD(T)": 1.08}, "agreement": "They agree on its sign, and span 0.80 eV (57% of ωB97M-V's).", "of_which_eV": {"zero-point": -0.12, "spin–orbit": 0.0}, "dissociation_energy_of_Ni(O)H⁻_into_these_in_ωB97M-V_eV": 4.08}, {"ion pair": "e⁻ + Ni(O)H → NiO⁺ + H⁻ + e⁻", "eV": {"ωB97M-V": 10.49, "PBE0-D3(BJ)": 10.59, "r²SCAN-D4": 10.65, "B2GP-PLYP-D3(BJ)": 10.25, "CCSD(T)": 10.27}, "agreement": "They agree on its sign, and span 0.40 eV (4% of ωB97M-V's).", "of_which_eV": {"zero-point": -0.13, "spin–orbit": 0.0}}]}], "notes": ["In ωB97M-V the lowest dissociative ionisation here is e⁻ + Ni(O)H → NiO⁺ + H + 2 e⁻, at 11.25 eV. It's the lowest in the other methods too.", "In ωB97M-V the lowest dissociative attachment here is e⁻ + Ni(O)H → NiO⁻ + H, at 0.79 eV. It's the lowest in the other methods too."]}, "structures": [{"species": "Ni(O)H", "spin": "quartet", "⟨S²⟩_in_ωB97M-V": 3.77, "spins_relaxed": ["doublet", "quartet"], "electronic_energies_of_other_low_spins_over_this_one_eV": {"doublet": {"ωB97M-V": 0.15, "PBE0-D3(BJ)": 0.17, "r²SCAN-D4": -0.2, "B2GP-PLYP-D3(BJ)": 0.53}}, "starts_relaxed": {"by the learned potential": 18, "by DFT": 10}, "in_ωB97X-D3(BJ)": {"parts": [{"part": "Ni", "count": 1, "Hirshfeld_charge_e": 0.41, "Hirshfeld_spin": 1.83}, {"part": "O", "count": 1, "distances_Å": {"Ni–O": 1.703}, "Hirshfeld_charge_e": -0.25, "Hirshfeld_spin": 1.13}, {"part": "H", "count": 1, "distances_Å": {"Ni–H": 1.543}, "Hirshfeld_charge_e": -0.16, "Hirshfeld_spin": 0.03}], "angles_degrees": {"H–Ni–O": [155]}, "zero_point_energy_eV": 0.172, "harmonic_wavenumbers_cm⁻¹": "330 554 1891", "atoms_Å": "Ni 0.000 0.000 0.000; O -0.471 0.952 1.332; H 0.982 -0.823 -0.860"}}, {"species": "Ni(O)H⁺", "spin": "triplet", "⟨S²⟩_in_ωB97M-V": 2.01, "spins_relaxed": ["singlet", "triplet", "quintet"], "electronic_energies_of_other_low_spins_over_this_one_eV": {"singlet": {"ωB97M-V": 0.5, "PBE0-D3(BJ)": 0.45, "r²SCAN-D4": 0.46, "B2GP-PLYP-D3(BJ)": 0.51, "note": "This is a mixture of spins (⟨S²⟩ is 1.01 in ωB97M-V), so the pure singlet's gap may differ much. It's probably about twice as large."}}, "starts_relaxed": {"by the learned potential": 32, "by DFT": 22}, "in_ωB97X-D3(BJ)": {"parts": [{"part": "Ni", "count": 1, "Hirshfeld_charge_e": 0.97, "Hirshfeld_spin": 1.53}, {"part": "O", "count": 1, "distances_Å": {"Ni–O": 1.692}, "Hirshfeld_charge_e": -0.2, "Hirshfeld_spin": 0.45}, {"part": "H", "count": 1, "distances_Å": {"Ni–H": 2.425}, "Hirshfeld_charge_e": 0.23, "Hirshfeld_spin": 0.02}], "angles_degrees": {"H–Ni–O": [18]}, "zero_point_energy_eV": 0.319, "harmonic_wavenumbers_cm⁻¹": "605 756 3788", "atoms_Å": "Ni 0.000 0.000 0.000; O 0.315 0.874 1.415; H 1.155 1.003 1.882"}}, {"species": "Ni(O)H⁻", "spin": "triplet", "⟨S²⟩_in_ωB97M-V": 2.02, "spins_relaxed": ["singlet", "triplet", "quintet"], "electronic_energies_of_other_low_spins_over_this_one_eV": {"singlet": {"ωB97M-V": 0.52, "PBE0-D3(BJ)": 0.48, "r²SCAN-D4": 0.44, "B2GP-PLYP-D3(BJ)": 0.5, "note": "This is a mixture of spins (⟨S²⟩ is 1.01 in ωB97M-V), so the pure singlet's gap may differ much. It's probably about twice as large."}}, "starts_relaxed": {"by the learned potential": 60, "by DFT": 18}, "in_ωB97X-D3(BJ)": {"parts": [{"part": "Ni", "count": 1, "Hirshfeld_charge_e": -0.15, "Hirshfeld_spin": 1.39}, {"part": "O", "count": 1, "distances_Å": {"Ni–O": 1.656}, "Hirshfeld_charge_e": -0.59, "Hirshfeld_spin": 0.6}, {"part": "H", "count": 1, "distances_Å": {"Ni–H": 1.626}, "Hirshfeld_charge_e": -0.26, "Hirshfeld_spin": 0.01}], "angles_degrees": {"H–Ni–O": [180]}, "zero_point_energy_eV": 0.19, "harmonic_wavenumbers_cm⁻¹": "312 313 872 1575", "atoms_Å": "Ni 0.000 0.000 0.000; O -0.977 -0.960 -0.931; H 0.961 0.943 0.912"}}], "notes_on_the_results": {"doubts": ["ωB97M-V is 0.42 eV from CCSD(T) for e⁻ + Ni(O)H → NiO⁻ + H (and over 0.35 eV for 1 more threshold), so the main value is unsure.", "The methods disagree on the spin of Ni(O)H: the doublet is lower in r²SCAN-D4, by up to 0.20 eV. The relaxed Ni(O)H is taken as the quartet in every method.", "In the reference determinant of B2GP-PLYP-D3(BJ), NiH is a mixture of spins (⟨S²⟩ is 1.41, against 0.75 for a pure doublet), which makes B2GP-PLYP-D3(BJ) less sure.", "The methods disagree on the spin of NiH⁻: the singlet is lower in B2GP-PLYP-D3(BJ), by up to 0.58 eV. The relaxed NiH⁻ is taken as the triplet in every method.", "In the reference determinant of B2GP-PLYP-D3(BJ), NiO is a mixture of spins (⟨S²⟩ is 2.47, against 2.00 for a pure triplet), which makes B2GP-PLYP-D3(BJ) less sure.", "The doublet of NiO⁻ lies too close to its quartet to be sure of its spin."]}, "run_times": ["search over shapes, conformers and spins, with the learned potential OrbMol-v2, 3 runs (2 to 3 atoms): 8 to 14 s each on 4 vCPUs (AMD EPYC, Intel Xeon).", "ωB97X-D3(BJ) relaxations of a neutral species, with its vibrations, and its single points in four functionals and with spin–orbit coupling, and its ions at that structure, its Hartree–Fock orbitals and its dipole in small fields, in PySCF, 5 runs (1 to 3 atoms): 6 to 355 s each on 4 vCPUs (AMD EPYC, Intel Xeon).", "CCSD(T) in a quadruple-zeta basis, in PySCF, 6 runs (2 to 3 atoms): 67 to 631 s each on 8 vCPUs (AMD EPYC).", "search over the ions' shapes, conformers and spins, with the learned potential OrbMol-v2 (3 atoms): 33 s on 4 vCPUs (AMD EPYC).", "ωB97X-D3(BJ) relaxations of a cation, with its vibrations, and its single points in four functionals and with spin–orbit coupling, in PySCF, 5 runs (1 to 3 atoms): 4 to 243 s each on 4 vCPUs (AMD EPYC, Intel Xeon).", "ωB97X-D3(BJ) relaxations of an anion, with its vibrations, and its single points in four functionals and with spin–orbit coupling, in PySCF, 5 runs (1 to 3 atoms): 4 to 347 s each on 4 vCPUs (AMD EPYC).", "CCSD(T) in a quadruple-zeta basis, in PySCF, 9 runs (1 to 2 atoms): 4 to 55 s each on 4 vCPUs (AMD EPYC, Intel Xeon)."]}